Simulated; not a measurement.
{"series": "Ions by the loss of PF3 from M(PF3)4, in the gas", "what_changes": "the central atom, M", "about": "These values are gathered from the members' own records, and the series may have further members that aren't given here. A pair of members is compared in the methods that have both. The methods disagree on it if two put it in opposite orders, each by more than any stated margin, and it's otherwise too close to tell if one is within that margin. Signs are counted likewise. A percentage is null where the mean size is within the margin. Agreement between methods doesn't show that they're right.", "quantities": [{"quantity": "the threshold at 0 K of dissociative attachment, with the electron on what is lost, in eV", "methods_and_checks": ["A threshold is the least energy that an electron has to bring for the parts at rest, with no barrier or resonance calculated, and a negative one means that the step gives out energy. Single points in PySCF, in a triple-zeta basis with diffuse functions (quadruple zeta for CCSD(T)), on ωB97X-D3(BJ) structures, with a shared spin–orbit shift and, unless the value is vertical, zero-point energy. A member may never have been made. Each ion has the lowest form that any start reached. Other isomers weren't searched for, and may lie lower. Thresholds of attachment aren't checked against measurements."], "members": [{"member": "e⁻ + Mo(PF3)4 → Mo(PF3)3 + PF3⁻", "ωB97M-V": 1.81, "PBE0-D3(BJ)": 1.79, "r²SCAN-D4": 1.73, "B2GP-PLYP-D3(BJ)": 1.97}, {"member": "e⁻ + W(PF3)4 → W(PF3)3 + PF3⁻", "ωB97M-V": 2.13, "PBE0-D3(BJ)": 2.11, "r²SCAN-D4": 2.08, "B2GP-PLYP-D3(BJ)": 2.29}, {"member": "e⁻ + Ru(PF3)4 → Ru(PF3)3 + PF3⁻", "note": "The triplet of Ru(PF3)3 lies too close to its singlet to be sure of its spin.", "ωB97M-V": 2.16, "PBE0-D3(BJ)": 2.13, "r²SCAN-D4": 2.1, "B2GP-PLYP-D3(BJ)": 2.36}, {"member": "e⁻ + Rh(PF3)4 → Rh(PF3)3 + PF3⁻", "ωB97M-V": 1.58, "PBE0-D3(BJ)": 1.58, "r²SCAN-D4": 1.62, "B2GP-PLYP-D3(BJ)": 1.83}, {"member": "e⁻ + Ir(PF3)4 → Ir(PF3)3 + PF3⁻", "ωB97M-V": 2.11, "PBE0-D3(BJ)": 2.09, "r²SCAN-D4": 2.07, "B2GP-PLYP-D3(BJ)": 2.23}, {"member": "e⁻ + Ni(PF3)4 → Ni(PF3)3 + PF3⁻", "ωB97M-V": 1.81, "PBE0-D3(BJ)": 1.78, "r²SCAN-D4": 1.97, "B2GP-PLYP-D3(BJ)": 2.35}, {"member": "e⁻ + Pt(PF3)4 → Pt(PF3)3 + PF3⁻", "ωB97M-V": 1.62, "PBE0-D3(BJ)": 1.57, "r²SCAN-D4": 1.58, "B2GP-PLYP-D3(BJ)": 1.74}], "agreement": {"margin": 0.05, "all methods": {"on_each_member's_sign": {"agree": 7, "disagree": 0}, "on_each_pair's_order": {"agree": 13, "disagree": 2, "too_close_to_tell": 6}}, "PBE0-D3(BJ) against ωB97M-V": {"on_each_member's_sign": {"agree": 7, "disagree": 0}, "on_each_pair's_order": {"agree": 16, "disagree": 0, "too_close_to_tell": 5}, "mean_difference": -0.0243, "mean_absolute_difference_as_percent_of_the_mean_size": 1.3, "mean_absolute_difference_in_changes_between_members_as_percent_of_their_mean_size": 5.9}, "r²SCAN-D4 against ωB97M-V": {"on_each_member's_sign": {"agree": 7, "disagree": 0}, "on_each_pair's_order": {"agree": 16, "disagree": 0, "too_close_to_tell": 5}, "mean_difference": -0.01, "mean_absolute_difference_as_percent_of_the_mean_size": 3.6, "mean_absolute_difference_in_changes_between_members_as_percent_of_their_mean_size": 30.4}, "B2GP-PLYP-D3(BJ) against ωB97M-V": {"on_each_member's_sign": {"agree": 7, "disagree": 0}, "on_each_pair's_order": {"agree": 13, "disagree": 2, "too_close_to_tell": 6}, "mean_difference": 0.221, "mean_absolute_difference_as_percent_of_the_mean_size": 11.7, "mean_absolute_difference_in_changes_between_members_as_percent_of_their_mean_size": 51.0}}}, {"quantity": "the threshold at 0 K of dissociative ionisation, in eV", "methods_and_checks": ["A threshold is the least energy that an electron has to bring for the parts at rest, with no barrier or resonance calculated, and a negative one means that the step gives out energy. Single points in PySCF, in a triple-zeta basis with diffuse functions (quadruple zeta for CCSD(T)), on ωB97X-D3(BJ) structures, with a shared spin–orbit shift and, unless the value is vertical, zero-point energy. A member may never have been made. Each ion has the lowest form that any start reached. Other isomers weren't searched for, and may lie lower. The check that follows covers only the members that are marked as within it. On 16 measured thresholds of dissociative ionisation (of halomethanes, three hydrides and three carbonyls), ωB97M-V is off by a mean of 0.25 eV (2.1%), which passes the limit of 3% that was set beforehand, as do its trends."], "members": [{"member": "e⁻ + Mo(PF3)4 → Mo(PF3)3⁺ + PF3 + 2 e⁻", "ωB97M-V": 9.39, "PBE0-D3(BJ)": 9.68, "r²SCAN-D4": 9.67, "B2GP-PLYP-D3(BJ)": 9.98}, {"member": "e⁻ + W(PF3)4 → W(PF3)3⁺ + PF3 + 2 e⁻", "ωB97M-V": 9.74, "PBE0-D3(BJ)": 10.04, "r²SCAN-D4": 10.03, "B2GP-PLYP-D3(BJ)": 10.25}, {"member": "e⁻ + Ru(PF3)4 → Ru(PF3)3⁺ + PF3 + 2 e⁻", "ωB97M-V": 9.04, "PBE0-D3(BJ)": 9.23, "r²SCAN-D4": 9.31, "B2GP-PLYP-D3(BJ)": 9.68}, {"member": "e⁻ + Rh(PF3)4 → Rh(PF3)3⁺ + PF3 + 2 e⁻", "ωB97M-V": 8.53, "PBE0-D3(BJ)": 8.72, "r²SCAN-D4": 8.83, "B2GP-PLYP-D3(BJ)": 8.9}, {"member": "e⁻ + Ir(PF3)4 → Ir(PF3)3⁺ + PF3 + 2 e⁻", "ωB97M-V": 9.17, "PBE0-D3(BJ)": 9.35, "r²SCAN-D4": 9.4, "B2GP-PLYP-D3(BJ)": 9.36}, {"member": "e⁻ + Ni(PF3)4 → Ni(PF3)3⁺ + PF3 + 2 e⁻", "note": "The double hybrid lies 1.34 eV outside the other functionals' range for this value. Either side may be wrong, as where one determinant describes a species badly.", "ωB97M-V": 9.22, "PBE0-D3(BJ)": 9.33, "r²SCAN-D4": 10.03, "B2GP-PLYP-D3(BJ)": 11.37}, {"member": "e⁻ + Pt(PF3)4 → Pt(PF3)3⁺ + PF3 + 2 e⁻", "ωB97M-V": 9.66, "PBE0-D3(BJ)": 9.69, "r²SCAN-D4": 9.68, "B2GP-PLYP-D3(BJ)": 9.88}], "agreement": {"margin": 0.05, "all methods": {"on_each_member's_sign": {"agree": 7, "disagree": 0}, "on_each_pair's_order": {"agree": 15, "disagree": 5, "too_close_to_tell": 1}}, "PBE0-D3(BJ) against ωB97M-V": {"on_each_member's_sign": {"agree": 7, "disagree": 0}, "on_each_pair's_order": {"agree": 19, "disagree": 0, "too_close_to_tell": 2}, "mean_difference": 0.184, "mean_absolute_difference_as_percent_of_the_mean_size": 2.0, "mean_absolute_difference_in_changes_between_members_as_percent_of_their_mean_size": 23.2}, "r²SCAN-D4 against ωB97M-V": {"on_each_member's_sign": {"agree": 7, "disagree": 0}, "on_each_pair's_order": {"agree": 16, "disagree": 2, "too_close_to_tell": 3}, "mean_difference": 0.314, "mean_absolute_difference_as_percent_of_the_mean_size": 3.4, "mean_absolute_difference_in_changes_between_members_as_percent_of_their_mean_size": 49.7}, "B2GP-PLYP-D3(BJ) against ωB97M-V": {"on_each_member's_sign": {"agree": 7, "disagree": 0}, "on_each_pair's_order": {"agree": 15, "disagree": 5, "too_close_to_tell": 1}, "mean_difference": 0.667, "mean_absolute_difference_as_percent_of_the_mean_size": 7.2, "mean_absolute_difference_in_changes_between_members_as_percent_of_their_mean_size": 136.3}}}, {"quantity": "the threshold at 0 K of dissociative attachment, with the electron on what remains, in eV", "methods_and_checks": ["A threshold is the least energy that an electron has to bring for the parts at rest, with no barrier or resonance calculated, and a negative one means that the step gives out energy. Single points in PySCF, in a triple-zeta basis with diffuse functions (quadruple zeta for CCSD(T)), on ωB97X-D3(BJ) structures, with a shared spin–orbit shift and, unless the value is vertical, zero-point energy. A member may never have been made. Each ion has the lowest form that any start reached. Other isomers weren't searched for, and may lie lower. Thresholds of attachment aren't checked against measurements."], "members": [{"member": "e⁻ + Mo(PF3)4 → Mo(PF3)3⁻ + PF3", "ωB97M-V": -0.24, "PBE0-D3(BJ)": -0.15, "r²SCAN-D4": -0.21, "B2GP-PLYP-D3(BJ)": -0.1}, {"member": "e⁻ + W(PF3)4 → W(PF3)3⁻ + PF3", "ωB97M-V": -0.43, "PBE0-D3(BJ)": -0.37, "r²SCAN-D4": -0.41, "B2GP-PLYP-D3(BJ)": -0.35}, {"member": "e⁻ + Ru(PF3)4 → Ru(PF3)3⁻ + PF3", "ωB97M-V": -0.74, "PBE0-D3(BJ)": -0.62, "r²SCAN-D4": -0.65, "B2GP-PLYP-D3(BJ)": -0.63}, {"member": "e⁻ + Rh(PF3)4 → Rh(PF3)3⁻ + PF3", "ωB97M-V": -1.93, "PBE0-D3(BJ)": -1.75, "r²SCAN-D4": -1.73, "B2GP-PLYP-D3(BJ)": -2.01}, {"member": "e⁻ + Ir(PF3)4 → Ir(PF3)3⁻ + PF3", "ωB97M-V": -1.51, "PBE0-D3(BJ)": -1.35, "r²SCAN-D4": -1.33, "B2GP-PLYP-D3(BJ)": -1.53}, {"member": "e⁻ + Ni(PF3)4 → Ni(PF3)3⁻ + PF3", "ωB97M-V": -0.17, "PBE0-D3(BJ)": -0.18, "r²SCAN-D4": -0.14, "B2GP-PLYP-D3(BJ)": 0.17}, {"member": "e⁻ + Pt(PF3)4 → Pt(PF3)3⁻ + PF3", "ωB97M-V": -0.38, "PBE0-D3(BJ)": -0.39, "r²SCAN-D4": -0.44, "B2GP-PLYP-D3(BJ)": -0.32}], "agreement": {"margin": 0.05, "all methods": {"on_each_member's_sign": {"agree": 6, "disagree": 1}, "on_each_pair's_order": {"agree": 19, "disagree": 0, "too_close_to_tell": 2}}, "PBE0-D3(BJ) against ωB97M-V": {"on_each_member's_sign": {"agree": 7, "disagree": 0}, "on_each_pair's_order": {"agree": 19, "disagree": 0, "too_close_to_tell": 2}, "mean_difference": 0.0843, "mean_absolute_difference_as_percent_of_the_mean_size": 11.7, "mean_absolute_difference_in_changes_between_members_as_percent_of_their_mean_size": 11.9}, "r²SCAN-D4 against ωB97M-V": {"on_each_member's_sign": {"agree": 7, "disagree": 0}, "on_each_pair's_order": {"agree": 20, "disagree": 0, "too_close_to_tell": 1}, "mean_difference": 0.07, "mean_absolute_difference_as_percent_of_the_mean_size": 11.3, "mean_absolute_difference_in_changes_between_members_as_percent_of_their_mean_size": 14.2}, "B2GP-PLYP-D3(BJ) against ωB97M-V": {"on_each_member's_sign": {"agree": 6, "disagree": 1}, "on_each_pair's_order": {"agree": 20, "disagree": 0, "too_close_to_tell": 1}, "mean_difference": 0.09, "mean_absolute_difference_as_percent_of_the_mean_size": 15.4, "mean_absolute_difference_in_changes_between_members_as_percent_of_their_mean_size": 19.9}}}]}